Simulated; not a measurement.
{"material": "amorphous SiO₂/largely crystalline HfO₂ with an oxide layer of 75% Y and 25% La", "family": "dipole layers between amorphous silica and largely crystalline hafnia", "design": {"dopant": "Y", "codopant": "La", "share": 25}, "added_cations_1e14_per_cm2": {"La": 1.81, "Y": 5.44}, "method": "Learned potentials made this structure. NEP89 quenched the two films, and PET-MAD relaxed them, and then, with every mass set to 25 u, melted the middle of the stack at 5000 K, held it at 3200 K for 4.5 ps, cooled it to 1400 K in 9 ps and then to 100 K, and relaxed it. r²SCAN at 500 eV (PAW, Γ point, dipole correction) then relaxed it for up to 12 steps, towards 0.12 eV/Å. Atoms tagged 0 stayed where the potentials put them, and those tagged 2 moved as one body. The undoped stacks' and crystalline oxides' values were calculated beforehand in the DFT code, with the same PAW files. A threshold shift is the vacuum step of a blank, which is the same stack with a layer of HfO₂, less this stack's.", "check_against_measurements": "This method missed its check: for six elements, differences between mean shifts were 0.32 V off, where 0.25 was allowed and predicting no change gives 0.44. That supports a large change's direction, and not its size. The other quantities are unchecked. Measured with Y alone, in other stacks: −0.14 V for 0.1 nm of its oxide, and −0.22 V for 0.7 nm (Zheng et al., IEEE Transactions on Electron Devices, 2022).", "limits": "There is no silicon channel, gate metal or fixed charge, and the layer was put at the interface by hand. The potentials have no explicit long-range electrostatics. PET-MAD's energies favour large dipoles more than r²SCAN's do, so it probably exaggerates differences between layers. The slab's free faces can set its gap. The melt's height is fixed by an assumed volume for each oxide, which the added thickness mostly repeats.", "note": "This is one small glass. Its step scatters from glass to glass by 0.6 to 1.2 V, depending on the layer, so only the mean of many is a prediction. A state's shares are as the DFT code divides it among the atoms, and another division would give other shares.", "zero_of_the_shifts": "The blank only adds HfO₂ to HfO₂, which should shift nothing, yet its vacuum step lies 0.26 ± 0.05 V from that of the stack with no layer, for an unknown cause. So the zero of these shifts is unsure by about that much, and those from the blank were mostly more negative than the measured ones.", "threshold_shift_of_all_cells_V": {"mean": -0.357, "standard_error": 0.072, "cells": 128, "mean_from_the_stack_with_no_layer": -0.092}, "r2SCAN": {"vacuum_step_hafnia_less_silica_eV": -3.4, "slab_gap_eV": 3.221, "highest_filled_state_shares": {"O": 0.96, "Si": 0.03, "Hf": 0.0, "La": 0.0, "Y": 0.01}, "lowest_empty_state_shares": {"O": 0.39, "Si": 0.0, "Hf": 0.61, "La": 0.0, "Y": 0.0}, "threshold_shift_V": 2.374, "largest_force_left_eV_per_angstrom": 0.118, "dopants": {"La": {"effective_coordination_number": 5.12, "oxygen_bond_angstrom": 2.418, "share_of_its_oxygens_on_Si": 0.58, "share_of_its_oxygens_on_Hf": 0.5}, "Y": {"effective_coordination_number": 4.93, "oxygen_bond_angstrom": 2.232, "share_of_its_oxygens_on_Si": 0.7, "share_of_its_oxygens_on_Hf": 0.3}}, "Si_O_Si_bridges": 39, "oxygens_on_one_Si": 18, "O_O_bonds": 0}, "structure_from_the_learned_potentials": {"cell_angstrom": [10.5, 10.5, 29.0], "elements": "O Si O Si O O O O O O Si O Si O O O O Si O Si O O O Si O O Si O O O O Si Si Si O O Si O Si O O O O O O O Si Si Si O Si O Si Si O Si O O O O Si O Si Si O O O O O O Si O O Hf O O O O O O O Hf O O Hf O O Hf Hf Hf Hf O O O O O Hf O O O O O Hf O Hf Hf Hf O Hf O Hf Hf O O O Hf O Hf Hf O O O O Hf O O O O O O Hf O O Hf O O Hf O O Hf Hf O O O O O O O O La O O Y O Y O Y Y Y O O La Y O", "tags": "10001100010110110101101110011001111100011100111000100111100001000000010011211212221112221112221121211221212112211211211221221222211222112112221111111111111111111111", "positions_angstrom": [[1.073, 3.576, 9.813], [8.499, 0.38, 6.285], [6.005, 5.307, 7.878], [9.253, 5.872, 6.82], [4.675, 5.619, 12.206], [7.052, 3.729, 9.689], [2.183, 1.842, 8.066], [8.112, 10.235, 7.728], [0.698, 2.908, 6.146], [6.495, 0.774, 9.717], [9.8, 2.844, 6.993], [10.178, 5.814, 10.205], [0.998, 2.058, 9.214], [5.594, 0.103, 7.259], [9.387, 2.927, 13.912], [8.614, 10.268, 12.01], [1.512, 9.627, 7.735], [9.479, 8.903, 11.94], [10.091, 1.973, 8.329], [9.069, 6.913, 9.711], [4.478, 4.198, 9.78], [7.318, 10.379, 5.273], [5.403, 1.333, 14.445], [4.045, 5.511, 10.689], [7.664, 0.521, 15.647], [7.854, 5.862, 5.988], [1.434, 7.113, 5.971], [0.489, 9.476, 12.343], [2.75, 8.516, 9.685], [1.994, 0.681, 5.706], [9.397, 4.352, 7.359], [8.296, 6.939, 14.252], [9.423, 4.367, 13.135], [4.001, 1.48, 13.503], [6.733, 6.474, 14.04], [8.939, 7.802, 12.99], [5.011, 2.874, 6.07], [5.503, 6.865, 5.77], [4.252, 7.87, 5.778], [7.497, 6.745, 10.151], [6.371, 8.764, 8.841], [1.167, 1.059, 10.502], [9.069, 6.907, 8.084], [4.816, 9.271, 5.062], [9.55, 8.302, 10.429], [2.388, 5.558, 10.807], [7.674, 3.225, 11.093], [2.5, 8.381, 8.126], [2.096, 2.129, 6.462], [8.59, 2.023, 6.263], [6.136, 7.676, 9.989], [5.71, 4.23, 5.489], [5.738, 3.947, 8.754], [0.89, 4.866, 10.755], [8.094, 4.489, 12.138], [6.22, 0.018, 15.047], [0.327, 4.406, 12.257], [1.685, 7.072, 7.591], [0.053, 6.23, 5.852], [9.991, 10.393, 5.979], [1.025, 9.971, 6.205], [4.797, 6.738, 9.894], [6.66, 10.376, 8.441], [6.28, 5.552, 6.276], [3.852, 8.416, 7.245], [5.303, 1.534, 5.188], [3.381, 3.003, 6.036], [5.571, 2.79, 7.615], [1.128, 8.597, 5.376], [2.772, 0.858, 14.391], [5.718, 0.02, 5.636], [2.946, 6.941, 5.285], [9.677, 0.691, 17.739], [9.94, 6.864, 19.741], [6.42, 9.22, 22.118], [3.137, 8.267, 18.613], [10.252, 8.296, 18.192], [6.417, 3.973, 22.119], [2.522, 2.98, 18.837], [8.17, 3.647, 23.93], [8.169, 8.898, 23.931], [4.667, 5.087, 22.413], [6.4, 0.094, 18.235], [1.164, 0.373, 19.983], [9.702, 1.298, 19.651], [9.918, 9.221, 22.115], [1.176, 1.205, 23.878], [8.168, 10.336, 22.405], [9.407, 1.783, 15.856], [3.15, 1.411, 19.859], [8.341, 4.124, 18.412], [9.921, 1.246, 21.924], [4.67, 1.205, 23.877], [2.916, 3.974, 22.12], [7.872, 2.474, 19.454], [3.228, 0.42, 18.138], [4.67, 10.335, 22.406], [4.656, 10.476, 20.269], [1.166, 3.645, 23.938], [1.184, 7.924, 20.155], [5.814, 7.821, 18.475], [6.419, 6.497, 21.928], [2.918, 7.751, 23.509], [8.23, 5.29, 20.269], [2.918, 2.498, 23.505], [4.431, 4.115, 18.359], [9.919, 2.5, 23.506], [0.775, 2.937, 16.612], [1.402, 9.343, 18.474], [1.164, 8.898, 23.932], [1.168, 5.085, 22.412], [1.032, 4.24, 18.181], [1.645, 9.747, 16.566], [2.921, 1.251, 21.918], [8.197, 0.076, 20.311], [2.75, 6.634, 19.822], [4.664, 3.645, 23.933], [6.548, 6.481, 19.768], [4.78, 9.444, 18.027], [9.922, 3.97, 22.119], [8.161, 1.208, 23.875], [1.167, 5.34, 20.189], [1.175, 6.457, 23.882], [1.167, 10.337, 22.404], [6.402, 4.93, 18.358], [2.923, 6.501, 21.925], [2.917, 9.225, 22.123], [9.918, 6.497, 21.928], [8.17, 6.457, 23.883], [10.21, 3.166, 19.217], [6.447, 1.166, 19.845], [6.417, 1.247, 21.919], [4.67, 8.894, 23.931], [6.419, 7.749, 23.51], [4.899, 2.563, 19.643], [8.362, 3.317, 16.648], [9.919, 7.753, 23.507], [2.81, 5.438, 18.134], [4.223, 3.232, 16.676], [6.416, 2.5, 23.503], [8.17, 5.087, 22.41], [4.669, 6.454, 23.887], [5.251, 9.685, 16.104], [8.143, 7.734, 19.609], [4.59, 5.605, 20.207], [8.495, 7.75, 15.62], [3.056, 8.631, 13.179], [8.987, 2.356, 10.979], [6.531, 2.529, 12.04], [5.849, 4.102, 13.628], [4.155, 0.62, 12.136], [3.873, 3.063, 13.386], [6.436, 0.274, 11.765], [9.227, 5.566, 14.201], [1.478, 9.516, 14.471], [9.899, 5.525, 18.14], [10.183, 1.305, 12.35], [2.509, 9.788, 11.279], [2.612, 1.748, 16.411], [6.325, 9.543, 13.772], [5.892, 8.556, 11.35], [8.202, 9.041, 17.44], [5.091, 7.78, 13.171], [10.473, 0.649, 14.579]]}, "structure_after_r2SCAN": {"cell_angstrom": [10.5, 10.5, 29.0], "elements": "O Si O Si O O O O O O Si O Si O O O O Si O Si O O O Si O O Si O O O O Si Si Si O O Si O Si O O O O O O O Si Si Si O Si O Si Si O Si O O O O Si O Si Si O O O O O O Si O O Hf O O O O O O O Hf O O Hf O O Hf Hf Hf Hf O O O O O Hf O O O O O Hf O Hf Hf Hf O Hf O Hf Hf O O O Hf O Hf Hf O O O O Hf O O O O O O Hf O O Hf O O Hf O O Hf Hf O O O O O O O O La O O Y O Y O Y Y Y O O La Y O", "tags": "10001100010110110101101110011001111100011100111000100111100001000000010011211212221112221112221121211221212112211211211221221222211222112112221111111111111111111111", "positions_angstrom": [[1.08, 3.602, 9.783], [8.499, 0.38, 6.285], [6.005, 5.307, 7.878], [9.253, 5.872, 6.82], [4.661, 5.654, 12.162], [7.051, 3.748, 9.684], [2.183, 1.842, 8.066], [8.112, 10.235, 7.728], [0.698, 2.908, 6.146], [6.526, 0.831, 9.675], [9.8, 2.844, 6.993], [10.175, 5.839, 10.198], [0.999, 2.083, 9.19], [5.594, 0.103, 7.259], [9.407, 2.97, 13.821], [8.622, 10.304, 11.95], [1.512, 9.627, 7.735], [9.461, 8.929, 11.866], [10.091, 1.973, 8.329], [9.056, 6.919, 9.694], [4.476, 4.193, 9.783], [7.318, 10.379, 5.273], [5.276, 1.374, 14.299], [4.036, 5.53, 10.641], [7.587, 0.626, 15.469], [7.854, 5.862, 5.988], [1.434, 7.113, 5.971], [0.48, 9.47, 12.254], [2.756, 8.475, 9.685], [1.994, 0.681, 5.706], [9.397, 4.352, 7.359], [8.28, 6.957, 14.164], [9.441, 4.425, 13.065], [3.936, 1.522, 13.265], [6.726, 6.472, 13.969], [8.911, 7.824, 12.909], [5.011, 2.874, 6.07], [5.503, 6.865, 5.77], [4.252, 7.87, 5.778], [7.491, 6.744, 10.149], [6.373, 8.775, 8.836], [1.166, 1.087, 10.479], [9.069, 6.907, 8.084], [4.816, 9.271, 5.062], [9.523, 8.332, 10.364], [2.389, 5.591, 10.765], [7.697, 3.261, 11.071], [2.5, 8.381, 8.126], [2.096, 2.129, 6.462], [8.59, 2.023, 6.263], [6.136, 7.671, 9.962], [5.71, 4.23, 5.489], [5.738, 3.947, 8.754], [0.9, 4.898, 10.711], [8.105, 4.54, 12.096], [6.148, 0.096, 14.884], [0.357, 4.46, 12.227], [1.685, 7.072, 7.591], [0.053, 6.23, 5.852], [9.991, 10.393, 5.979], [1.025, 9.971, 6.205], [4.801, 6.737, 9.844], [6.66, 10.376, 8.441], [6.28, 5.552, 6.276], [3.852, 8.416, 7.245], [5.303, 1.534, 5.188], [3.381, 3.003, 6.036], [5.571, 2.79, 7.615], [1.128, 8.597, 5.376], [2.635, 0.897, 14.051], [5.718, 0.02, 5.636], [2.946, 6.941, 5.285], [9.7, 0.761, 17.549], [9.876, 7.002, 19.445], [6.35, 9.406, 21.825], [3.037, 8.48, 18.402], [10.196, 8.402, 17.911], [6.348, 4.16, 21.826], [2.476, 3.235, 18.626], [8.101, 3.834, 23.637], [8.1, 9.085, 23.638], [4.598, 5.274, 22.12], [6.327, 0.28, 17.972], [1.115, 0.557, 19.755], [9.643, 1.488, 19.404], [9.849, 9.408, 21.822], [1.107, 1.391, 23.585], [8.099, 10.523, 22.112], [9.371, 1.854, 15.644], [3.093, 1.626, 19.564], [8.28, 4.284, 18.119], [9.852, 1.433, 21.63], [4.601, 1.391, 23.584], [2.846, 4.161, 21.827], [7.835, 2.656, 19.214], [3.194, 0.674, 17.85], [4.601, 10.522, 22.112], [4.592, 10.662, 19.988], [1.097, 3.832, 23.645], [1.094, 8.086, 19.905], [5.724, 8.005, 18.264], [6.35, 6.684, 21.635], [2.849, 7.938, 23.216], [8.166, 5.446, 19.988], [2.849, 2.685, 23.212], [4.35, 4.302, 18.061], [9.85, 2.687, 23.213], [0.743, 3.041, 16.356], [1.27, 9.529, 18.238], [1.095, 9.085, 23.639], [1.099, 5.272, 22.119], [0.974, 4.401, 17.861], [1.67, 9.893, 16.368], [2.852, 1.438, 21.624], [8.127, 0.249, 20.03], [2.672, 6.811, 19.526], [4.595, 3.832, 23.64], [6.471, 6.63, 19.481], [4.68, 9.636, 17.84], [9.852, 4.157, 21.826], [8.092, 1.395, 23.582], [1.096, 5.512, 19.896], [1.106, 6.644, 23.588], [1.098, 10.524, 22.111], [6.334, 5.102, 18.063], [2.854, 6.688, 21.632], [2.848, 9.412, 21.83], [9.849, 6.683, 21.635], [8.101, 6.643, 23.59], [10.162, 3.331, 18.912], [6.393, 1.361, 19.556], [6.348, 1.434, 21.626], [4.601, 9.081, 23.638], [6.35, 7.935, 23.217], [4.855, 2.746, 19.329], [8.27, 3.387, 16.423], [9.85, 7.94, 23.214], [2.736, 5.648, 17.814], [4.15, 3.415, 16.386], [6.347, 2.686, 23.21], [8.101, 5.273, 22.117], [4.6, 6.641, 23.594], [5.17, 9.773, 15.93], [8.079, 7.875, 19.345], [4.509, 5.769, 19.925], [8.448, 7.79, 15.52], [3.066, 8.67, 13.101], [9.026, 2.423, 10.94], [6.581, 2.542, 12.036], [5.795, 4.122, 13.574], [4.178, 0.668, 11.925], [3.788, 3.105, 13.215], [6.449, 0.284, 11.678], [9.262, 5.616, 14.148], [1.439, 9.472, 14.311], [9.838, 5.664, 17.834], [10.214, 1.332, 12.259], [2.506, 9.822, 11.183], [2.566, 1.871, 16.034], [6.304, 9.577, 13.666], [5.882, 8.561, 11.312], [8.106, 9.187, 17.23], [5.068, 7.784, 13.102], [10.436, 0.654, 14.487]]}, "run_times": ["melt and quench of 2 cells with the learned potential PET-MAD, 64 runs (164 atoms): 2,254 to 5,238 s each on 4 vCPUs (AMD EPYC, Intel Xeon).", "r²SCAN relaxation, 128 runs (164 atoms): 128 to 759 s each on 16 vCPUs (AMD EPYC, Intel Xeon).", "HSE06 single point, 4 runs (164 atoms): 476 to 512 s each on 16 vCPUs (AMD EPYC)."]}